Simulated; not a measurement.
{"formula": "BaCo2O4", "space_group": "Pmmn", "property": "refractive index and optical absorption", "method": {"name": "r²SCAN+U by independent particles, moved to HSE06's gap, without excitons, local fields, phonons or spin–orbit coupling", "program": "dft"}, "notes": ["The onsets share the error of HSE06's gap. In our tests on eight compounds of Cr, Fe, Co or Ni without moments, HSE06's gap was always wider than the measured one, by 0.5 to 2.3 eV, about as much as it lay above plain r²SCAN's.", "Coordinates of k are in the reciprocal axes of the conventional cell.", "The remaining notes are on the crystal's structure and ground state.", "In a compound of low-spin Fe, Co or Ni without moments, the gap in r²SCAN+U can be too wide as well as too narrow."], "caution": "Some of these results are doubtful; see the notes after them.", "structure": {"origin_choice": 2, "cell": {"a": 5.736, "b": 12.08, "c": 4.984}, "sites": [["Ba", "2a", 0.25, 0.25, 0.1276], ["Ba", "2b", 0.25, 0.75, 0.4452], ["Co", "4c", 0, 0, 0], ["Co", "4e", 0.25, 0.0022, 0.4993], ["O", "4e", 0.25, 0.0822, 0.8263], ["O", "4e", 0.25, 0.579, 0.1616], ["O", "8g", 0.0021, 0.583, 0.666]], "relaxed_in": "r²SCAN+U (U = 2.3 eV on Co)", "starting_structure": "a guess, made by putting other elements into another crystal's structure, and relaxing or resizing it with learned potentials"}, "values": {"refractive_index_at_long_wavelengths": 2.21, "electronic_permittivity": 4.87, "refractive_index_at_589_nm": 2.29, "refractive_index_at_589_nm_by_polarisation": {"along a": 2.32, "along b": 2.22, "along c": 2.34}, "birefringence_at_long_wavelengths": 0.099, "birefringence_at_589_nm": 0.119, "abbe_number": 18, "onset_of_direct_absorption_at_1_per_μm_eV": 3.99, "onset_above_band_gap_eV": 0.27, "onset_of_direct_absorption_at_10_per_μm_eV": 4.21, "direct_absorption_at_589_nm_per_μm": 0, "efficiency_of_an_ideal_solar_cell_0.5_μm_thick_by_direct_absorption_percent": 0.0}, "ground_state": {"method": "r²SCAN+U", "program": "dft", "energy_above_hull_meV_per_atom": 14, "magnetic_order": "none"}, "notes_on_the_results": {"notes": ["The shift to HSE06's gap, of 1.21 eV, is probably set by d or f levels. It would then be false for the other transitions, and this spectrum far from the real one.", "Every transition is moved up by 1.21 eV, which makes the least direct gap 3.94 eV, as in HSE06. The band gap in HSE06 is 3.72 eV, and without phonons nothing is absorbed between the two.", "The transition across r²SCAN+U's least direct gap, at a point near k = (0.19, 0, 0), is weak: its Kane energy 2|p|²/m is 0.03 eV, as a mean over polarisations (0.00 along a, 0.09 along b and 0.00 along c). The first transition at that point whose mean Kane energy is 1 eV or more lies 1.73 eV higher.", "Some polarisation reaches 1 per μm at 3.94 eV, and at 4.16 eV all of them do, a spread of 0.22 eV. By axis, it is first reached at 4.16 eV along a, 3.94 eV along b and 4.12 eV along c.", "Up to 11 eV, the mean ε₂, smoothed by 0.1 eV, has peaks of 5.7 at 4.7 eV, 7.6 at 5.5 eV, 6.4 at 7.3 eV and 3.4 at 8.9 eV.", "If this gap lies between the filled and the empty d levels of Co, HSE06 may overstate it, since in pyrite it sets such levels over 1 eV farther apart than GW does (Zhang and Jiang, 2021, Front. Chem. 9, 747972). The onsets would then be too high, and the index too low."], "on_the_method": {"known_error": "In our test on pyrite, in which so large a shift was set by d levels, this method put the edge of absorption over 1 eV too high."}}, "run_times": {"this_property": ["HSE06 single point with band energies (28 atoms, 24 k-points, bands at 9 k-points): 44 s on 16 vCPUs (AMD EPYC).", "r²SCAN+U single point with independent-particle optics (28 atoms, 120 k-points, 274 bands, k·p interpolation between the k-points): 1.7 min on 16 vCPUs (AMD EPYC).", "r²SCAN+U single point with independent-particle optics (28 atoms, 120 k-points, 1 k-point for the optics, 103 empty bands): 55 s on 16 vCPUs (AMD EPYC).", "Together these used 53 vCPU-minutes."]}}